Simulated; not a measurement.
{"formula": "Cs2LiTlBr5", "space_group": "Cmc2_1", "property": "Bader charges", "method": {"name": "r²SCAN+rVV10, with Bader's analysis of the density", "program": "our DFT code", "known_error": "In our tests on over 100 crystals, our DFT code's and VASP's mean charges of an element differed by 0.01 e in the median, and by about 0.3 e at most, in perchlorates, where our DFT code's match a calculation with all the electrons."}, "notes": ["Sites are numbered by element in the order of the structure's list, and are given only where an element's atoms differ by 0.05 e or more.", "A Bader charge is not an oxidation state: in a salt it's usually smaller, and in an alloy it also counts how the atoms share the space.", "Our own script averages the atoms' charges, and gives any maximum of the density on a bond between two like atoms of a non-metal or metalloid to those atoms.", "Electrons between the atoms, as in an electride, count as an atom's unless the density has a maximum there.", "The values leave out spin–orbit coupling."], "caution": "The crystal's structure or ground state is in some doubt; see the notes after the results.", "values": {"mean_charges_e": {"Cs": 0.84, "Li": 0.92, "Tl": 0.85, "Br": -0.69}, "charges_of_unlike_sites_e": {"Br1": -0.49, "Br2": -0.8, "Br3": -0.64, "Br4": -0.85, "Br5": -0.67}, "mean_basin_volumes_Å3": {"Cs": 38.1, "Li": 4.9, "Tl": 26.5, "Br": 43.2}}, "structure": {"cell": {"a": 5.221, "b": 19.415, "c": 12.843}, "sites": [["Cs", "4a", 0, 0.1152, 0], ["Cs", "4a", 0, 0.1215, 0.3667], ["Li", "4a", 0, 0.2331, 0.6203], ["Tl", "4a", 0, 0.4196, 0.2224], ["Br", "4a", 0, 0.0536, 0.6642], ["Br", "4a", 0, 0.3019, 0.0529], ["Br", "4a", 0, 0.3032, 0.349], ["Br", "4a", 0, 0.3502, 0.6815], ["Br", "4a", 0, 0.4997, 0.4125]], "relaxed_in": "r²SCAN+rVV10", "starting_structure": "a calculated one from the Alexandria database"}, "ground_state": {"method": "r²SCAN+rVV10", "program": "our DFT code", "energy_above_hull_meV_per_atom": 97, "magnetic_order": "none"}, "notes_on_the_results": {"notes": ["The remaining notes are on the crystal's structure and ground state.", "Started from a learned potential's guess instead, DFT relaxes the crystal into another form, with space group Cmc2_1 and 35.65 Å³ per atom, which is 4 meV per atom lower."]}, "run_times": {"this_property": ["Our DFT code, r²SCAN+rVV10 single point with Bader charges (18 atoms, 144 k-points): 46 s on 16 vCPUs (Intel Xeon)."]}}